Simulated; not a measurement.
{"formula": "MgMoO4", "space_group": "P2/c", "property": "surface energy and band edges", "of": {"face": "(0 1 0)", "termination": "2 O, with Mg at 0.31 Å beneath it as cut"}, "method": {"name": "r²SCAN on a slab, with HSE06 for the band edges that are marked so", "program": "dft", "known_error": "In our tests on ten faces, ionisation energies were on average 0.4 eV off in HSE06 and 0.8 in r²SCAN, and up to 1.1 and 1.7 too low (MgO), and seven faces' affinities 0.3 and 0.4 eV off on average, and up to 0.9 and 1.2; the surface energy is untested."}, "notes": ["The cut breaks 17.5 Mg–O (2.18 Å) bonds per nm², for the two new faces together.", "The slab is bare and stoichiometric. A learned potential (PET-OMat) chose its cut and starting positions, from which r²SCAN relaxed it, with its middle held. A reconstruction may have been missed.", "The remaining notes are on the crystal's structure and ground state.", "The gap in r²SCAN is typically 20 to 30% too narrow, by our tests."], "caution": "The crystal's structure or ground state is in some doubt; see the notes after the results.", "structure": {"cell": {"a": 4.69, "b": 5.701, "c": 4.884, "beta": 89.97}, "sites": [["Mg", "2e", 0, 0.1768, 0.25], ["Mo", "2f", 0.5, 0.6895, 0.25], ["O", "4g", 0.2438, 0.1217, 0.5975], ["O", "4g", 0.2836, 0.3932, 0.0592]], "relaxed_in": "r²SCAN", "starting_structure": "a calculated one from the Materials Cloud three-dimensional crystals database, as copied in the data set Massive Atomic Diversity", "slab": {"atoms": 36, "thickness_A": 17.1, "surface_cell": {"a": 4.69, "b": 4.88, "gamma": 90.0}}}, "values": {"surface_energy_J_per_m2": 0.59, "ionisation_energy_eV": 7.06, "electron_affinity_eV": 4.15, "ionisation_energy_hse06_eV": 7.83, "electron_affinity_hse06_eV": 3.88, "gap_at_face_eV": 2.91, "tensile_surface_stress_averaged_over_directions_N_per_m": 0.6, "outer_atoms_move_out_from_slab_middle_A": {"O": 0.03}}, "ground_state": {"method": "r²SCAN", "program": "dft", "energy_above_hull_meV_per_atom": 6, "magnetic_order": "none"}, "notes_on_the_results": {"notes": ["The remaining notes are on the crystal's structure and ground state.", "The crystal lies 6 meV per atom above another structure of this formula, a measured one (COD 2300504) in space group C2/m."]}, "run_times": {"this_property": ["The learned potential PET-OMat, first guess at the structure, which DFT may not use (12 atoms): 6 s on 4 vCPUs (AMD EPYC).", "The learned potential PET-OMat, screening and relaxations of candidate slabs, 3 runs (at most 128 atoms): from 77 s (1 face) to 6.8 min (14 faces) on 16 vCPUs (AMD EPYC), summing to 9.9 min.", "r²SCAN relaxation in a fixed cell, 8 runs (cell with vacuum): from 22 s (24 atoms, 16 k-points, 4 steps) to 17 min (120 atoms, 8 k-points, 9 steps) on 16 vCPUs (AMD EPYC), summing to 35 min.", "r²SCAN single point, 7 runs: from 4 s (12 atoms, 100 k-points) to 29 s (24 atoms, 25 k-points, cell with vacuum) on 4 vCPUs, summing to 98 s.", "r²SCAN single point, 8 runs (cell with vacuum): from 16 s (36 atoms, 25 k-points) to 2.0 min (120 atoms, 10 k-points) on 16 vCPUs, summing to 5.5 min.", "r²SCAN single point with band energies, 4 runs (cell with vacuum): from 35 s (36 atoms, 25 k-points, bands at 38 k-points) to 7.2 min (120 atoms, 10 k-points, bands at 22 k-points) on 16 vCPUs (AMD EPYC), summing to 11 min.", "r²SCAN single point with band energies, 2 runs (12 atoms, bands at 1 k-point): 6 s (54 k-points) and 7 s (72 k-points) on 4 vCPUs.", "HSE06 single point with band energies (12 atoms, 72 k-points, bands at 5 k-points): 50 s on 16 vCPUs (AMD EPYC).", "HSE06 single point, 4 runs (cell with vacuum): from 53 s (24 atoms, 9 k-points) to 26 min (72 atoms, 3 k-points) on 16 vCPUs (AMD EPYC), summing to 38 min.", "Together these used 27 vCPU-hours.", "These runs were for 4 cuts of its faces together."]}}